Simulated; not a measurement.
{"formula": "RbNd(CO3)2", "space_group": "C2/c", "property": "relaxed structure and formation energy", "method": {"name": "r²SCAN", "program": "our DFT code", "known_error": "On compounds of trivalent lanthanides with 4f in the core in our tests, it missed measured volumes by 1.5% and five formation enthalpies by 0.1 eV per atom on average. Its competing phases and elements may have used any of our builds. Put on one zero, their energies agreed within 0.13 meV per atom in nine of ten, but about one magnetic run in fifty ended in another state."}, "notes": ["A learned potential took the relaxation's first steps, and DFT finished it. No distortion of lower symmetry was looked for, except any that an order of spins or orbitals brings, so the crystal may be unstable against one.", "The hull is built from a list of measured and predicted phases of these elements, in the same method. Most of those were relaxed by a learned potential and then loosely by DFT, which in a few left the potential's cell as it was.", "A label such as O1 counts that element's sites, in the structure's order.", "Our list of phases has no other structure of this formula, so none was compared.", "Nd is calculated as trivalent, with its 4f electrons held in the core, so their moment and levels are left out. Its PAW file is pslibrary's, regenerated with an added f projector that was set by agreement with VASP.", "Holding 4f in the core leaves false steps in formation energy from one lanthanide to the next. In our tests against measurement, and relative to La₂O₃, the sesquioxides in plain r²SCAN are bound too weakly by 0.4 eV for each Pr, 0.25 for Nd and 0.1 for Sm, and too strongly by up to 0.1 for Tb to Er and 0.2 for Tm. Gd's and Lu's, with 4f in the valence, are 0.15 and 0.2 too weak on that scale. The steps are smaller in alloys. The energy above the hull mostly cancels these steps. A frozen 4f shell overstates the lanthanides' contraction. In our r²SCAN tests against measured cells, insulators' volumes were typically 2% too large with Pr or Nd and 1 to 2% too small with Dy to Tm, against 0.5% too large with Y, La or Lu.", "The gap in r²SCAN is usually too narrow, but the 4f levels that are left out, above all Pr's and Tb's, can really lie inside a wide gap, and make the real one narrower still."], "structure": {"cell": {"a": 8.856, "b": 9.737, "c": 7.214, "beta": 111.36}, "sites": [["Rb", "4e", 0, 0.1195, 0.25], ["Nd", "4e", 0, 0.6003, 0.25], ["C", "8f", 0.2295, 0.3804, 0.2571], ["O", "8f", 0.0889, 0.3843, 0.1109], ["O", "8f", 0.1741, 0.2195, 0.7237], ["O", "8f", 0.2375, 0.0197, 0.6186]], "relaxed_in": "r²SCAN", "before_relaxation": {"source": "a calculated one from the Alexandria database", "space_group": "C2/c", "cell": {"a": 8.912, "b": 9.838, "c": 7.368, "beta": 111.41}, "sites": [["Rb", "4e", 0, 0.1176, 0.25], ["Nd", "4e", 0, 0.5969, 0.25], ["C", "8f", 0.2287, 0.3771, 0.2506], ["O", "8f", 0.0875, 0.3844, 0.1057], ["O", "8f", 0.1766, 0.2237, 0.7333], ["O", "8f", 0.2371, 0.0247, 0.6235]]}}, "values": {"formation_energy_eV_per_atom": -2.291, "energy_above_hull_meV_per_atom": 0, "band_gap_eV": 4.76, "gap_is_direct": true, "least_direct_gap_eV": 4.76, "density_g_per_cm3": 4.01, "volume_Å3_per_atom": 14.48, "magnetic_order_without_4f_moments": "none", "dimensions_of_bonding": 3, "is_polar": false, "nearest_neighbours_Å": {"C–O": 1.27, "Nd–O": 2.39, "Rb–O": 2.89}, "neighbours": {"Rb": "10 O at 2.89 to 3.34 Å [2 more O at 3.68 Å]", "Nd": "8 O at 2.39 to 2.57 Å", "C": "3 O (1 at 1.27, 1 at 1.28 and 1 at 1.31 Å)", "O1": "1 C at 1.31 Å, 2 Nd at 2.43 and 2.57 Å and 1 Rb at 2.97 Å", "O2": "1 C at 1.27 Å, 1 Nd at 2.39 Å and 2 Rb at 3.23 and 3.34 Å", "O3": "1 C at 1.28 Å, 1 Nd at 2.46 Å and 2 Rb at 2.89 and 2.93 Å"}, "shortest_distances_of_other_pairs_Å": {"Rb–C": 3.24}, "lowest_mixture_of_other_formulas": [{"formula": "Nd2(CO3)3", "space_group": "I2_13", "share_of_atoms": 0.7, "formation_energy_eV_per_atom": -2.423, "structure_is_by_analogy": true}, {"formula": "Rb2CO3", "space_group": "P2_1/c", "share_of_atoms": 0.3, "formation_energy_eV_per_atom": -1.885, "structure_is_from": "the Materials Project"}], "energy_above_that_mixture_meV_per_atom": -29}, "notes_on_the_results": {"notes": ["Through its 8 O, Nd shares edges with 2 Nd and 2 C, and corners with 4 C. Through its 3 O, C shares an edge with 1 Nd, and corners with 2 Nd. That count leaves out Rb.", "The formation energy is relative to bcc Rb, double hcp Nd, graphite and O₂ molecules.", "No moments survive from a start with parallel spins.", "The band gap is direct, at the zone-boundary point k = (0, 1, 0). Here k is in the reciprocal axes of the conventional cell."]}, "run_times": {"relaxation_and_ground_state": ["The learned potential PET-OMat, first guess at the structure, which DFT may not use (20 atoms): 8 s on 4 vCPUs (Intel Xeon).", "Our DFT code, r²SCAN single point (20 atoms, 36 k-points, spin-polarised): 20 s on 4 vCPUs (Intel Xeon).", "Our DFT code, r²SCAN single point (20 atoms, 144 k-points): 5 s on 16 vCPUs (AMD EPYC).", "Our DFT code, r²SCAN relaxation (20 atoms, 36 k-points, 7 steps): 5 s on 16 vCPUs (AMD EPYC).", "Our DFT code, r²SCAN single point with band energies (20 atoms, 36 k-points, bands at 84 k-points): 13 s on 16 vCPUs (Intel Xeon).", "Our DFT code, r²SCAN single point with band energies (20 atoms, 36 k-points, bands at 5 k-points): 24 s on 4 vCPUs (Intel Xeon).", "Together these used 9.6 vCPU-minutes."]}}